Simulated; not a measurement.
{"formula": "SrGa3Al4", "space_group": "P4/mmm", "property": "orbital make-up of the electronic states", "method": {"name": "r²SCAN, with Löwdin's projections of the states", "program": "our DFT code", "known_error": "In our tests on 61 crystals, our DFT code and VASP agreed within 0.05 eV on a centre and 1 point on a share nine times in ten, but another choice of orbitals often changes a share by 10 to 60% of itself, and typically moves a centre by 0.1 eV, or by 0.3 for an early metal's d and 0.7 for a metal's p."}, "notes": ["Our DFT code projects the states on free atoms' orbitals, made orthogonal by Löwdin's method, and our own script averages over energy, so counts and shares are approximate.", "A shell's centre is the mean energy of the middle 80% of its filled states, over all its element's atoms, and its marks are the means around their 10% and 90% points. Its count includes its share of the bonds, so a formally empty shell has one too.", "Energies are from the Fermi level, and states are counted down to −17 eV. A shell may have gaps between its marks, so its centre is a mean and needn't be a level. Weight in a distant band can pull a mark far out, and the centre too.", "Densities of states are of both spins, and are converged to about 5%, except beside narrow peaks and in dips. Those at the Fermi level are averaged over about 0.1 eV, so beside a steep edge they take in its tail.", "The rest of the states lies in shells that aren't named, such as most elements' outer s, or in no orbital, as between the atoms. Most metals' empty p shells aren't projected on, so their neighbours' counts and shares take in part of that weight.", "The empty d shell of Sr is projected on for the shares, and not for the counts.", "The d shell of Sr is wide enough to take in part of the neighbours' states, so its weight at the Fermi level can be too high."], "values": {"filled_shells": {"Ga 4s": {"electrons_per_atom": 1.0, "centre_eV": -7.33, "lower_mark_eV": -10.1, "upper_mark_eV": -2.7}, "Ga 4p": {"electrons_per_atom": 2.6, "centre_eV": -3.53, "lower_mark_eV": -7.3, "upper_mark_eV": -1.0}, "Al 3p": {"electrons_per_atom": 2.0, "centre_eV": -4.15, "lower_mark_eV": -9.0, "upper_mark_eV": -1.1}}, "states_at_the_fermi_level_per_eV_per_atom": 0.19, "mean_states_per_eV_per_atom_in_ranges_from_the_fermi_level": {"−1.5 to 0 eV": 0.26, "−0.3 to 0 eV": 0.21, "0 to 0.3 eV": 0.18, "0 to 1.5 eV": 0.41}, "shares_at_the_fermi_level_percent": {"Ga 4p": 35, "Al 3p": 31, "Ga 4s": 10, "Sr 4d": 7, "the rest": 17}, "states_at_the_fermi_level_per_eV_per_atom_of_its_element": {"Sr 4d": 0.1, "Ga 4s": 0.047, "Ga 4p": 0.18, "Al 3p": 0.11}}, "structure": {"cell": {"a": 4.496, "c": 7.976}, "sites": [["Sr", "1a", 0, 0, 0], ["Ga", "1b", 0, 0, 0.5], ["Ga", "2h", 0.5, 0.5, 0.1586], ["Al", "4i", 0, 0.5, 0.3276]], "relaxed_in": "r²SCAN", "starting_structure": "a calculated one from the Alexandria database"}, "ground_state": {"method": "r²SCAN", "program": "our DFT code", "energy_above_hull_meV_per_atom": 46, "magnetic_order": "none"}, "notes_on_the_results": {"notes": ["Within 1.5 eV of the Fermi level the density of states, per eV and atom and averaged over about 0.1 eV, is highest (0.60) at +1.00 eV. Within 1.5 eV of the Fermi level it is lowest (0.17) at +0.10 eV."]}, "run_times": {"this_property": ["Our DFT code, r²SCAN single point with density of states, 2 runs (8 atoms, 320 k-points, 2,025-point k-mesh for the density of states): 10 to 11 s each on 16 vCPUs (AMD EPYC).", "Of these, the runs added for the analysis of the shells (methods run: r²SCAN) used 2.7 vCPU-minutes.", "Of these, the runs added for the analysis of the Fermi level (methods run: r²SCAN) used 2.9 vCPU-minutes.", "A calculation may also rest on runs that weren't added for it."]}}